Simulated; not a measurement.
{"film": "amorphous In–Zn oxide (In:Zn = 1:5)", "defect": "an oxygen vacancy", "method": "Plane-wave PAW DFT in VASP 6.6.1, with the potentials In_d, Ga_d_GW, Zn, O and H, at 450 eV, in a periodic amorphous cell of about 72 metal atoms, made self-consistent at the one k-point (¼, ¼, ¼). Each run begins with a rough one in PBEsol, which in a charged cell gives a BRMIX warning, as it starts from neutral atoms. Every run is a single point at a structure that r²SCAN relaxed in our DFT code, in a cell that a learned potential had quenched. A defect's structure is a minimum from a search about one site. It needn't be the lowest there, nor its charge the stable one. The cell has one defect for about 100 O, and a uniform background cancels any charge. Its O are matched to the perfect film's by the least movement, which also names any vacant site, and a distance from the defect is from the nearest of that site and its H. r²SCAN and LAK are meta-GGAs, and HSE06 is a screened hybrid. A shift is a core electron's binding energy, as XPS sees it, less its element's mean in the perfect cell. An initial-state shift has no hole, and is that of the depth of r²SCAN's 1s level, for the metals too. A shift with the hole comes from the cost in total energy of taking an electron from one atom's O 1s, In 3d, Ga 2p or Zn 2p shell and out of the cell, while the valence electrons relax, without spin, and the atoms and the other core electrons are held. That cost less the 1s level's depth is set against its mean over eight O, or two atoms of that metal, drawn at random from the perfect cell, and the difference is added to the initial-state shift. A defect's cell is aligned with the perfect one on the levels of the half of the atoms that lie furthest from the defect. The atoms described are any hydroxyl's O, the nearest metal to any H on metal and, where electrons are trapped, the nearby metal or pair of metals whose spheres gain most s electrons in r²SCAN. Beside an H, those must also match the metals that hold the electrons in our DFT code. If that leaves no O or no metal, the most changed one is added, which is that within 4 Å whose 1s level the defect moves most, up or down. In, Ga and Zn count as bonded to O within 2.65, 2.35 and 2.5 Å, and to H within 2.45, 2.2 and 2.25, and H to O within 1.3.", "film's_making": "The film is modelled by 6 cubic, periodic and stoichiometric cells of 150 atoms, with no surface and no hydrogen of their own. A learned potential cooled each from a melt, at 30 K/ps from 1,900 to 700 K, at no pressure. Most compositions were cooled more slowly, but those like this one then tend to crystallise. 2 more of this film's cells were dropped for beginning to crystallise. r²SCAN relaxed the cells to zero pressure, though a cube keeps a shear stress of about 1 GPa, and aged them: it put a vacancy (neutral, and +2) or a proton at each O, or a hydride beside each metal atom, relaxed, undid that and relaxed again, and kept any form that was over 0.04 eV lower with no O–O or metal–metal bond. A wider search can still find lower ones. A sputtered or ALD film isn't made so, and its structure may differ.", "known_errors": "An initial-state shift can have the wrong sign beside a defect: in our first 450 or so defects, r²SCAN's hole added 0.4 to 1.0 eV at a hydroxyl, and took 0.3 to 1.0 eV from a metal with trapped electrons, 0.2 ± 0.1 from a hydride's metal and 0.1 ± 0.2 from an O beside a vacancy. Beside a charged defect that was alone, with no free carriers, the shifts would be roughly 0.2 eV higher for each positive charge and lower for each negative one, which can be 100% of them, and that isn't added. The few drawn atoms leave the zero of the shifts with a hole unsure by about 0.04 eV, or 8% of a shift of 0.5 eV. In five defects' cells, a cutoff of 600 eV or four k-points moved r²SCAN's shifts by at most 0.01 eV, or 2% of their mean size. Between gases, such shifts were within about 5% of those of PySCF with all electrons, though each metal had only two or three gases. No larger cell was tried, and no second code has repeated a film.", "lab_check": "Against hydroxyls' measured O 1s shifts in eight crystalline hydroxides and oxyhydroxides, r²SCAN's were 14% (0.16 eV) off on average, mostly too small, which passes our bar of 25%. LAK's and HSE06's were 12% off. In amorphous InGaZnO₄, ZnGa₂O₄ and ZnAl₂O₄, seven separations of O 1s from a metal's line, less the same in that metal's own oxide, were 92% (0.23 eV) off in r²SCAN, which misses that bar, though the sources themselves scatter by 0.1 to 0.3 eV. The shifts of metal–metal bonds in GaSe and InSe had the right sign and were 33% too small, but are too few for a test. No shift at a vacancy or a hydride was checked.", "series": "XPS shifts: oxygen vacancies in amorphous In–Zn oxide (In:Zn = 1:5)", "cell": {"name": "cell 1, site 129", "atoms_with_no_defect": "In12 Zn60 O78", "side_Å": 12.31, "film's_density_g/cm³": 5.92}, "charge": "0", "metals_about_the_vacant_site_in_the_perfect_film": "Zn4", "atoms_within_4_Å_of_the_defect_or_described_below,_by_their_numbers_in_this_cell,_xyz_in_Å": "the vacant site: 0.00 0.00 0.00; Zn 56: 0.68 -0.84 -0.82; Zn 67: -1.05 -0.88 0.94; Zn 20: -1.69 0.55 -1.14; Zn 46: 1.63 1.05 1.56; O 117: -1.82 0.98 1.77; O 93: 1.63 -2.46 -0.25; O 73: 1.41 -0.41 -2.59; O 146: 2.54 1.56 -0.10; O 81: 1.96 -0.64 2.46; O 79: -1.02 1.80 -2.53; O 91: -0.48 -2.21 2.44; O 103: -2.31 -2.39 0.50; Zn 30: -2.27 2.66 0.63; O 124: -2.81 -0.78 -2.06; Zn 51: 1.96 -2.53 1.69; Zn 17: 0.11 0.64 -3.65; O 75: -3.35 1.53 -0.58; O 87: 0.91 2.32 2.78; Zn 43: 2.35 2.35 -1.90; Zn 39: -0.92 1.83 3.29; Zn 21: 0.47 -1.16 3.72", "atoms": [{"line": "O 1s of atom 117", "is": "the most changed O within 4 Å", "neighbours_(and_how_many_O_each_metal_has)": "Zn at 1.96 Å (4 O), Zn at 1.97 Å (4 O), Zn at 2.08 Å (4 O), Zn at 2.18 Å (3 O)", "from_the_defect_Å": 2.72, "in_the_perfect_film": "Zn at 1.89 Å (4 O), Zn at 1.91 Å (4 O), Zn at 1.93 Å (4 O)", "moved_from_there_Å": 0.36, "initial-state_shift_in_r²SCAN_eV": 0.22, "of_which_the_change_from_the_perfect_film_eV": 0.96, "shift_with_the_hole_eV": {"r²SCAN": -0.07, "LAK": -0.09, "HSE06": -0.07}}, {"line": "Zn 2p of atom 56", "is": "a metal with a share of the trapped electrons", "neighbours": "O at 1.96 and 1.96 Å; nearest metal Zn at 2.47 Å", "from_the_defect_Å": 1.36, "in_the_perfect_film": "O at 1.95, 1.97, 2.06, 2.12 and 2.38 Å; nearest metal Zn at 2.81 Å", "moved_from_there_Å": 0.98, "s_electrons_gained_in_r²SCAN": 0.11, "initial-state_shift_in_r²SCAN_eV": 1.42, "of_which_the_change_from_the_perfect_film_eV": 1.27, "shift_with_the_hole_eV": {"r²SCAN": 0.73, "LAK": 0.73, "HSE06": 0.73}}, {"line": "Zn 2p of atom 20", "is": "a metal with a share of the trapped electrons", "neighbours": "O at 1.97, 1.99 and 2.00 Å; nearest metal Zn at 2.61 Å", "from_the_defect_Å": 2.11, "in_the_perfect_film": "O at 2.00, 2.00, 2.02 and 2.05 Å; nearest metal Zn at 2.76 Å", "moved_from_there_Å": 0.24, "s_electrons_gained_in_r²SCAN": 0.06, "initial-state_shift_in_r²SCAN_eV": 0.81, "of_which_the_change_from_the_perfect_film_eV": 0.73, "shift_with_the_hole_eV": {"r²SCAN": 0.25, "LAK": 0.24, "HSE06": 0.25}}], "other_atoms_within_4_Å": {"columns": "the atom (and its neighbours), its distance from the defect in Å, its initial-state shift in r²SCAN, and the change in that from the perfect film, in eV", "rows": ["Zn 67 (3 O, was 4 O) 1.66 1.23 0.95", "Zn 46 (3 O, was 4 O) 2.49 1.07 0.65", "O 93 (Zn4, was Zn5) 2.96 0.13 -0.07", "O 73 (Zn4) 2.98 0.52 0.40", "O 146 (Zn4, was Zn5) 2.98 0.84 0.25", "O 81 (InZn3) 3.21 0.62 0.28", "O 79 (InZn3) 3.27 0.44 0.13", "O 91 (InZn3) 3.33 0.17 -0.04", "O 103 (Zn4) 3.36 -0.20 -0.26", "Zn 30 (4 O) 3.56 0.28 0.40", "O 124 (InZn3) 3.57 -0.02 -0.02", "Zn 51 (4 O) 3.62 0.25 -0.02", "Zn 17 (4 O) 3.71 0.29 0.22", "O 75 (InZn3) 3.73 -0.42 0.13", "O 87 (InZn2) 3.73 -0.02 0.21", "Zn 43 (4 O) 3.83 1.09 0.14", "Zn 39 (4 O) 3.88 -0.21 0.39", "Zn 21 (4 O) 3.92 0.25 0.04"]}, "initial-state_shifts_in_r²SCAN_of_the_cell's_77_O": {"mean_change_from_the_perfect_film_of_the_11_within_4_Å_eV": 0.18, "greatest_eV": {"here": 0.99, "at_the_same_sites_in_the_perfect_film": 1.0}, "number_over_+0.8_eV": {"here": 2, "at_the_same_sites_in_the_perfect_film": 1}}, "mean_seconds_for_one_hole_on_16_vCPUs,_with_the_last_two_starting_from_r²SCAN's_orbitals": {"the start in PBEsol": 149, "r²SCAN": 239, "LAK": 447, "HSE06": 1596}, "run_times": ["r²SCAN ground state, with core levels and field gradients, in VASP, 2 runs (149 to 150 atoms): 250 to 479 s each on 16 vCPUs (AMD EPYC).", "single points with a core hole in r²SCAN, then LAK, then HSE06, in VASP, 3 runs (149 atoms): 2,259 to 2,612 s each on 16 vCPUs (AMD EPYC, Intel Xeon).", "LAK ground state, with core levels and field gradients, in VASP (149 atoms): 497 s on 16 vCPUs (AMD EPYC).", "HSE06 ground state, with core levels and field gradients, in VASP (149 atoms): 1,376 s on 16 vCPUs (AMD EPYC)."]}